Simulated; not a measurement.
{"title": "Nb dissolved in Ru₂Al₃", "series": ["Guests in Ru₂Al₃, on the Al site", "Guests in Ru₂Al₃, on the Ru site", "Nb in intermetallic compounds, on a host atom's site"], "method": "Plane-wave PAW DFT in our DFT code, in a neutral periodic cell of the ideal crystal, of fixed size, at 0 K, with no zero-point energy or spin–orbit coupling. The learned potential PET-MAD-S 1.6 proposed starting structures, and gives none of the values. r²SCAN relaxed them with quicker settings: a 2×2×2 k-mesh, a smearing of 0.2 eV, coarser grids, larger cores for a host's late metals, and plane waves that fade out around 390 eV. r²SCAN's energies are single points at those structures, on a 5×5×5 mesh (interpolated from a coarser one) with that cutoff at 450 eV and a search for lower electronic and magnetic states, and are extrapolated from a smearing of 0.1 eV to none. PBEsol, RPBE and optB86b-vdW gave single points on the coarse mesh, with spin only where r²SCAN has moments and with those structures stretched to each one's own lattice, and take r²SCAN's correction for the mesh.", "definitions": "A solution energy is that of putting one guest atom in the crystal, and is positive where that costs energy. The guest comes from body-centred cubic Nb. A removed host atom goes to a reservoir at either of two limits. Each is where the host meets that pure element (hexagonal close-packed Ru; face-centred cubic Al) or, if that comes first, where the other element's vacancies cost nothing. Each method has its own limits, which are named as in r²SCAN. These are outer bounds, which ignore antisites, the host's other compounds and any that the guest would form. A relaxation volume is by how much the defect would swell the crystal at a fixed shape (which the bulk modulus also assumes), from the cell's pressure. The strain energy is roughly what that swelling would take off the solution energy, and hasn't been taken off. A route's highest saddle includes the making of any vacancy, and so is its activation energy in equilibrium, along its easiest direction. Routes and sites that aren't listed aren't compared, and may be lower.", "known_errors": "These solution energies haven't been checked against measurements. In compounds, activation energies were on average 51% off the measured ones, and 9 of 10 were too high. That misses our mark for the values. In tests, a final mesh 1.6 times as dense moved 9 solution energies by 0.03 eV on average (0.9% of their size, and 0.06 eV at most). Cells of twice the size moved 15 solution energies by 0.05 eV on average (1.4% of their size, and 0.19 eV at most). VASP in our DFT code's place moved 9 solution energies by 0.01 eV on average (0.3% of their size, and 0.03 eV at most).", "doubts": ["Some of these results are doubtful; see the notes after them."], "host": {"name": "Ru₂Al₃", "structure": "Os₂Al₃ type", "space_group": "I4/mmm (139)", "r²SCAN lattice constants, Å": [3.077, 3.077, 14.287], "r²SCAN bulk modulus, GPa": 194, "supercell": "125 sites, at least 13.01 Å from their images", "formation energy, eV per atom": {"r²SCAN": -0.77, "PBEsol": -0.67, "RPBE": -0.67, "optB86b-vdW": -0.67}, "r²SCAN mean Bader charges, e": {"Ru": -2.96, "Al": 1.98}, "r²SCAN chemical potentials, in eV from the pure elements'": {"Ru-rich": {"Ru": 0.0, "Al": -1.28}, "Al-rich": {"Ru": -1.91, "Al": 0.0}}}, "sites": {"on the Ru site": {"solution energy, eV": {"against pure Ru": {"r²SCAN": 1.8, "PBEsol": 1.66, "RPBE": 1.66, "optB86b-vdW": 1.73}, "Ru-rich": {"r²SCAN": 1.8, "PBEsol": 1.66, "RPBE": 1.66, "optB86b-vdW": 1.73}, "Al-rich": {"r²SCAN": -0.11, "PBEsol": -0.01, "RPBE": -0.02, "optB86b-vdW": 0.06}}, "agreement": "r²SCAN, PBEsol, RPBE and optB86b-vdW put its value against pure Ru from 1.66 to 1.80 eV, a spread of 8% of r²SCAN's value.", "in r²SCAN": {"guest's nearest atoms' distances, Å": {"Ru": [2.49, 3.01, 3.02, 3.02, 3.02], "Al": [2.72, 2.72, 2.73, 2.73, 2.75, 2.75, 2.75, 2.75, 3.2]}, "guest's Bader charge, e": 0.46, "guest's Bader volume, Å³": 15.9, "guest's moment, μB": 0.0, "relaxation volume, Å³": 8.5, "those distances in the perfect crystal, Å": {"Al": [2.51, 2.51, 2.51, 2.51, 2.65, 2.65, 2.65, 2.65, 2.86], "Ru": [3.02, 3.08, 3.08, 3.08, 3.08]}, "guest's distance from the site, Å": 0.3, "largest move of a host atom, Å": 0.24, "strain energy of the fixed cell, eV": 0.03, "atoms around the guest (x y z from it, Å)": "Ru 0.00 0.00 -2.49; Al -1.71 1.70 -1.27; Al 1.71 1.70 -1.27; Al -1.70 -1.71 -1.27; Al 1.70 -1.71 -1.27; Al -1.58 1.57 1.62; Al 1.58 1.57 1.62; Al 1.57 -1.58 1.61; Al -1.57 -1.58 1.62; Ru 0.00 3.00 0.31; Ru -3.00 0.00 0.31; Ru 3.00 0.00 0.31; Ru 0.00 -3.01 0.31; Al 0.00 0.00 3.20"}}, "on the Al site": {"solution energy, eV": {"against pure Al": {"r²SCAN": 0.1, "PBEsol": 0.14, "RPBE": 0.14, "optB86b-vdW": 0.15}, "Ru-rich": {"r²SCAN": -1.17, "PBEsol": -0.98, "RPBE": -0.98, "optB86b-vdW": -0.96}, "Al-rich": {"r²SCAN": 0.1, "PBEsol": 0.14, "RPBE": 0.14, "optB86b-vdW": 0.15}}, "agreement": "r²SCAN, PBEsol, RPBE and optB86b-vdW put its value against pure Al from 0.10 to 0.15 eV, a spread of 50% of r²SCAN's value.", "in r²SCAN": {"guest's nearest atoms' distances, Å": {"Ru": [2.67, 2.67, 2.67, 2.67, 2.67, 2.67, 2.67, 2.67], "Al": [2.85, 2.85, 3.08, 3.08, 3.08, 3.08]}, "guest's Bader charge, e": 1.34, "guest's Bader volume, Å³": 12.1, "guest's moment, μB": 0.0, "relaxation volume, Å³": 5.3, "those distances in the perfect crystal, Å": {"Ru": [2.65, 2.65, 2.65, 2.65, 2.65, 2.65, 2.65, 2.65], "Al": [2.77, 2.77, 3.08, 3.08, 3.08, 3.08]}, "guest's distance from the site, Å": 0.0, "largest move of a host atom, Å": 0.08, "strain energy of the fixed cell, eV": 0.01, "atoms around the guest (x y z from it, Å)": "Ru -1.54 -1.54 1.54; Ru -1.54 1.54 1.54; Ru 1.54 -1.54 -1.54; Ru -1.54 -1.54 -1.54; Ru 1.54 -1.54 1.54; Ru 1.54 1.54 1.54; Ru -1.54 1.54 -1.54; Ru 1.54 1.54 -1.54; Al 0.00 0.00 2.85; Al 0.00 0.00 -2.85; Al -3.08 0.00 0.00; Al 3.08 0.00 0.00; Al 0.00 -3.08 0.00; Al 0.00 3.08 0.00", "each Wyckoff site's energy over the lowest, with the quicker settings, eV": [["2a", 0.0], ["4e", 0.63]]}}}, "compared": {"Ru-rich": {"lowest of these sites": {"r²SCAN": "Al site", "PBEsol": "Al site", "RPBE": "Al site", "optB86b-vdW": "Al site"}, "each route's highest saddle over the guest on its lowest site, eV": {"by Ru vacancies": {"r²SCAN": 8.54, "PBEsol": 8.05, "RPBE": 7.72, "optB86b-vdW": 7.9}, "by Al vacancies": {"r²SCAN": 3.28, "PBEsol": 3.14, "RPBE": 2.79, "optB86b-vdW": 2.95}}, "lowest of these routes": {"r²SCAN": "by Al vacancies", "PBEsol": "by Al vacancies", "RPBE": "by Al vacancies", "optB86b-vdW": "by Al vacancies"}}, "Al-rich": {"lowest of these sites": {"r²SCAN": "Ru site", "PBEsol": "Ru site", "RPBE": "Ru site", "optB86b-vdW": "Ru site"}, "each route's highest saddle over the guest on its lowest site, eV": {"by Ru vacancies": {"PBEsol": 3.73, "RPBE": 3.39, "optB86b-vdW": 3.54}, "by Al vacancies": {"r²SCAN": 4.77, "PBEsol": 4.41, "RPBE": 4.07, "optB86b-vdW": 4.16}}, "lowest of these routes": {"r²SCAN": "by Ru vacancies", "PBEsol": "by Ru vacancies", "RPBE": "by Ru vacancies", "optB86b-vdW": "by Ru vacancies"}}}, "notes_on_the_results": {"doubts": ["The route by Ru vacancies has doubts, which its own record lists.", "The route by Al vacancies has doubts, which its own record lists."]}, "run_times": ["r²SCAN relaxation of the perfect supercell, in our DFT code (125 atoms): 48 s on 16 vCPUs (AMD EPYC).", "r²SCAN single points at the full cutoff, on the fine mesh with a search for lower electronic states, and on the coarse mesh, in our DFT code, 3 runs (125 atoms): 29 to 31 s each on one H100.", "single points in PBEsol, RPBE, optB86b-vdW, in our DFT code, 3 runs (125 atoms): 11 to 12 s each on one H100.", "relaxations of a reference crystal or molecule in each functional, in our DFT code, 8 runs (1 to 5 atoms): 4 to 53 s each on 8 vCPUs (AMD EPYC).", "a search for single sites' forms with the learned potential PET-MAD-S 1.6, which only proposes structures, 2 runs (125 atoms): 97 to 144 s each on 4 vCPUs (AMD EPYC).", "r²SCAN relaxations of one site, in our DFT code, 2 runs (125 atoms): 171 to 230 s each on 8 vCPUs (AMD EPYC 9755)."]}